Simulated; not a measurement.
{"material": "amorphous Sb₃₉Se₆₁", "family": "infrared chalcogenide glasses", "design": {"base": "Se", "second": "Sb", "second_percent": 39, "third": null, "third_percent": 0, "fourth": null, "fourth_percent": 0}, "nominal_atomic_percent": {"Sb": 39.0, "Se": 61.0}, "method": "One cell of this glass, which learned potentials quenched from the melt and DFT then relaxed. One cell's values scatter about the glass's. The melts were cooled under a load, which was chosen to bring six trial glasses near their measured densities. So fast a quench leaves more disorder than a real glass has, and the composition may really crystallise or unmix. VASP then calculated the cells in r²SCAN+rVV10 at one k-point, without spin. A learned potential proposes how the ions follow a strain or a field, and directions in which it slides are pinned. That can leave one cell's modulus a fifth too high. The moduli are Voigt's averages, an upper bound. Neighbours are counted within 0.4 Å of the sum of their covalent radii but not across four-membered rings, and their means are over the atoms. The mean bond length averages each kind of bond's median. The formation energy is from the elements' crystals and molecules, with no correction. The electrons' responses are plain r²SCAN's. The spectrum is of independent electrons on a finer mesh, with the empty bands raised by HSE06's shift. Tauc's line is fitted where α is 100,000 to 400,000 per cm. The index is at 1550 nm, from that spectrum alone. The index leaves out the defects' absorption, below the Tauc gap or under 0.25 eV in r²SCAN. A nearly gapless cell's index can be a fifth from the others'.", "check_against_measurements": {"summary": "Against measurements on chalcogenide films and glasses, this method's mean error, and its root-mean-square error in a change, were: density 3% low and 4% (32 cases, and 1 with no value); Young's modulus 14% low and 20% (32 cases); index 7% high and 11% (18 cases); dielectric constant κ 4% high and 24% (8 cases, and 2 with no value); Tauc gap 22% low and 29% (27 cases). Over amorphous materials of all sorts, they were 1% high and 2% for 50 bond lengths, and 1% high and 13% for 53 coordination numbers. Between like materials the Tauc gap did no better than predicting no change. There were too few cases to judge dielectric constant κ. No formation energy or thermal conductivity was compared.", "properties": {"density": {"bar": "met", "least_change_taken_as_resolved": "10%"}, "Young's modulus": {"bar": "missed, with an error in a change of 20%, against a bar of 13% and 44% for predicting no change", "least_change_taken_as_resolved": "22%"}, "refractive index": {"bar": "missed, with an error in a change of 11%, against a bar of 3.5% and 22% for predicting no change", "least_change_taken_as_resolved": "13%"}, "mean bond length": {"bar": "missed, with an error in a change of 2.7% among films, against a bar of 2% and 22% for predicting no change", "least_change_taken_as_resolved": "4%"}, "mean coordination number": {"bar": "missed, with an error in a change of 13% (15% among films), against a bar of 10% and 69% for predicting no change", "least_change_taken_as_resolved": "17%"}}, "failed": {"Tauc gap, between like materials": "an error in a change of 29%, against a bar of 9% and 24% for predicting no change"}}, "atoms_in_the_cell": {"Sb": 40, "Se": 62}, "density_g_per_cm3": 5.175, "youngs_modulus_gpa": 15.176, "mean_bond_length_angstrom": 2.636, "formation_energy_ev_per_atom": -0.187, "bulk_modulus_gpa": 14.271, "shear_modulus_gpa": 5.736, "failures": [], "structure_from_the_learned_potential": {"cubic_cell_side_angstrom": 14.558, "positions_angstrom": {"Sb": [[12.684, 1.347, 14.45], [11.499, 4.972, 1.002], [4.964, 9.246, 3.525], [6.401, 12.932, 2.257], [9.757, 1.525, 3.604], [10.316, 10.464, 11.687], [10.12, 12.132, 0.903], [9.802, 14.531, 9.19], [1.958, 3.959, 12.79], [5.385, 6.517, 6.69], [12.9, 12.243, 8.106], [1.391, 7.539, 11.785], [1.785, 5.84, 3.722], [8.016, 5.006, 3.422], [13.918, 9.232, 5.35], [12.952, 3.283, 10.787], [10.332, 6.221, 11.626], [8.136, 8.888, 4.816], [13.673, 14.192, 11.285], [10.845, 8.444, 8.067], [13.65, 11.845, 1.341], [2.137, 11.152, 9.257], [7.451, 2.677, 10.622], [6.372, 3.66, 14.175], [1.758, 3.117, 6.303], [4.527, 1.658, 3.574], [1.317, 14.476, 2.548], [7.581, 9.211, 8.637], [2.366, 0.219, 8.376], [11.635, 4.333, 5.082], [8.013, 13.102, 12.492], [13.892, 5.979, 7.671], [1.531, 11.107, 12.88], [9.757, 12.084, 6.121], [5.072, 6.506, 0.937], [6.51, 9.648, 12.533], [12.679, 8.599, 14.538], [5.071, 6.32, 10.602], [5.674, 1.519, 7.785], [3.47, 0.821, 13.769]], "Se": [[0.047, 10.61, 10.773], [10.1, 11.449, 8.628], [13.666, 6.677, 4.888], [5.047, 8.376, 8.567], [13.776, 3.399, 7.233], [4.755, 3.831, 12.104], [3.255, 13.537, 1.042], [9.339, 3.142, 5.612], [6.647, 0.248, 4.08], [8.813, 14.301, 0.122], [13.846, 5.687, 10.56], [4.983, 3.081, 5.701], [8.003, 6.774, 6.369], [13.588, 6.481, 1.242], [2.678, 13.349, 10.557], [13.496, 3.709, 13.339], [8.064, 7.237, 11.042], [6.691, 11.005, 10.3], [9.648, 2.61, 9.278], [11.829, 8.341, 11.147], [10.419, 6.101, 3.282], [11.254, 5.818, 7.825], [8.803, 14.474, 6.817], [8.676, 3.09, 1.736], [11.482, 0.743, 12.222], [11.874, 13.676, 2.115], [4.427, 9.071, 1.026], [7.487, 6.997, 1.744], [0.913, 12.294, 7.243], [12.093, 11.628, 13.091], [3.315, 9.439, 11.962], [2.38, 8.848, 3.739], [1.149, 3.254, 3.806], [6.96, 10.591, 6.439], [3.705, 2.286, 9.273], [5.924, 4.859, 8.602], [10.652, 9.148, 5.492], [12.371, 0.293, 8.663], [2.554, 6.025, 9.986], [2.136, 6.239, 13.936], [12.149, 9.875, 2.234], [13.4, 9.118, 7.931], [1.924, 9.053, 6.04], [0.675, 12.112, 3.376], [5.852, 1.207, 0.186], [8.847, 9.828, 13.754], [2.418, 2.824, 0.52], [6.638, 0.229, 11.027], [4.664, 11.749, 3.861], [0.146, 14.42, 13.846], [8.593, 3.294, 12.848], [8.547, 11.707, 3.09], [2.279, 5.713, 6.333], [10.085, 6.71, 14.206], [4.565, 13.832, 7.251], [5.827, 12.06, 13.459], [12.331, 12.637, 5.647], [4.48, 5.5, 3.238], [2.785, 0.043, 4.687], [0.703, 9.359, 0.086], [12.216, 2.411, 3.359], [0.531, 1.76, 10.613]]}}, "structure_relaxed_by_dft": {"cubic_cell_side_angstrom": 14.634, "positions_angstrom": {"Sb": [[12.763, 1.205, 14.296], [11.515, 4.535, 1.235], [4.691, 9.258, 3.952], [6.143, 12.69, 2.41], [9.931, 1.53, 3.576], [9.651, 10.103, 12.036], [10.024, 12.2, 0.483], [9.738, 14.575, 9.186], [1.578, 3.944, 12.865], [5.473, 6.368, 6.539], [12.738, 12.052, 8.626], [1.172, 7.239, 11.087], [1.589, 5.944, 3.818], [8.172, 5.036, 3.558], [13.888, 10.094, 5.349], [12.904, 3.071, 10.708], [10.438, 6.383, 11.797], [8.044, 9.112, 4.402], [14.337, 14.176, 11.26], [10.682, 8.353, 7.519], [13.771, 11.394, 0.895], [2.389, 11.321, 10.104], [7.58, 2.893, 10.694], [6.619, 4.055, 14.19], [1.881, 3.099, 6.306], [4.327, 1.487, 3.519], [1.064, 14.534, 2.629], [7.151, 9.38, 8.461], [2.558, 0.267, 8.457], [11.997, 4.314, 5.121], [7.842, 13.358, 12.357], [14.149, 6.103, 7.478], [2.387, 10.674, 13.73], [9.723, 12.118, 6.129], [5.306, 6.826, 1.073], [6.137, 10.196, 12.123], [13.321, 7.722, 14.535], [5.038, 6.22, 10.596], [5.846, 1.577, 7.664], [3.487, 1.232, 14.003]], "Se": [[0.501, 10.844, 11.874], [10.092, 11.426, 8.636], [13.823, 6.685, 4.908], [4.757, 8.52, 7.891], [13.975, 3.458, 7.289], [4.895, 4.079, 12.195], [3.284, 14.03, 1.233], [9.596, 3.124, 5.604], [6.491, 0.122, 3.96], [8.585, 14.31, 0.064], [13.678, 5.827, 10.629], [5.01, 3.006, 5.581], [8.026, 7.05, 6.126], [13.882, 5.705, 1.505], [2.651, 13.823, 10.94], [13.466, 3.644, 13.298], [8.169, 7.618, 11.899], [6.077, 11.371, 9.777], [9.701, 2.561, 9.249], [11.732, 8.627, 11.456], [10.649, 6.015, 3.288], [11.438, 5.795, 7.547], [8.777, 14.495, 6.768], [8.738, 3.1, 1.797], [11.853, 0.735, 11.897], [11.83, 12.979, 2.071], [4.877, 9.412, 1.393], [7.831, 6.992, 1.76], [1.036, 12.172, 8.118], [11.472, 11.984, 12.981], [3.869, 8.919, 12.43], [2.15, 8.766, 4.266], [1.213, 3.264, 3.846], [7.238, 10.91, 6.291], [3.94, 2.361, 9.255], [6.348, 5.028, 8.65], [10.668, 9.164, 5.026], [12.262, 0.091, 8.587], [2.661, 5.517, 9.804], [1.697, 6.423, 13.518], [12.345, 9.381, 1.703], [13.186, 9.148, 7.764], [1.699, 10.21, 6.297], [0.585, 12.018, 3.039], [5.862, 1.696, 0.352], [8.893, 9.946, 14.545], [2.233, 3.163, 0.605], [6.481, 0.563, 11.186], [4.426, 11.803, 4.179], [0.274, 14.486, 13.834], [8.821, 3.412, 12.903], [8.513, 11.842, 3.105], [2.37, 5.706, 6.344], [10.697, 6.709, 14.407], [4.701, 13.9, 7.373], [5.553, 12.437, 13.264], [12.922, 12.465, 6.064], [4.619, 5.815, 3.285], [2.515, 14.605, 4.791], [1.102, 9.222, 0.724], [12.385, 2.321, 3.142], [0.564, 1.871, 10.466]]}}, "run_times": ["melt and quench on a learned NEP in LAMMPS, and an anneal on PET-MAD-S 1.6, 6 runs (98 to 102 atoms): 840 to 1,170 s each on 4 vCPUs (AMD EPYC).", "r²SCAN+rVV10 relaxation in VASP, 5 runs (98 to 102 atoms): 465 to 1,906 s each on 16 vCPUs (AMD EPYC).", "r²SCAN response to a field in VASP, 2 runs (98 to 102 atoms): 1,559 to 2,605 s each on 16 vCPUs (AMD EPYC, Intel Xeon).", "r²SCAN+rVV10 force constants in VASP, 2 runs (98 to 102 atoms): 372 to 400 s each on 16 vCPUs (AMD EPYC, Intel Xeon).", "r²SCAN+rVV10 elastic constants in VASP, 5 runs (98 to 102 atoms): 794 to 1,509 s each on 16 vCPUs (AMD EPYC).", "HSE06 levels in VASP, 4 runs (98 to 102 atoms): 148 to 267 s each on 16 vCPUs (AMD EPYC).", "r²SCAN optical spectrum in VASP, 4 runs (98 to 102 atoms): 408 to 550 s each on 16 vCPUs (AMD EPYC).", "r²SCAN response to a field in VASP, with no result, 2 runs: 113 to 163 s each on 16 vCPUs (AMD EPYC)."]}